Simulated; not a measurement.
{"formula": "C10H16N2O9S3", "space_group": "P-1", "property": "orbital make-up of the electronic states", "method": {"name": "r²SCAN+rVV10, with Löwdin's projections of the states", "program": "our DFT code", "known_error": "In our tests on 61 crystals, our DFT code and VASP agreed within 0.05 eV on a centre and 1 point on a share nine times in ten, but another choice of orbitals often changes a share by 10 to 60% of itself, and typically moves a centre by 0.1 eV, or by 0.3 for an early metal's d and 0.7 for a metal's p."}, "notes": ["Our DFT code projects the states on free atoms' orbitals, made orthogonal by Löwdin's method, and our own script averages over energy, so counts and shares are approximate.", "A shell's centre is the mean energy of the middle 80% of its filled states, over all its element's atoms, and its marks are the means around their 10% and 90% points. Its count includes its share of the bonds, so a formally empty shell has one too.", "Energies are from the valence-band top, and states are counted down to −12 eV. A shell may have gaps between its marks, so its centre is a mean and needn't be a level. Weight in a distant band can pull a mark far out, and the centre too.", "The shares of the highest filled and the lowest empty state are means over any states that are degenerate with them. Those within 0.3 eV can differ, since a flatter band nearby can outweigh that state.", "The rest of the states lies in shells that aren't named, such as most elements' outer s, or in no orbital, as between the atoms.", "The remaining notes are on the crystal's structure and ground state.", "In a crystal of molecules, the gap in r²SCAN+rVV10 was typically 35 to 45% narrower than by G₀W₀ in our tests."], "caution": "Some of these results are doubtful; see the notes after them.", "structure": {"cell": {"a": 7.865, "b": 8.413, "c": 12.648, "alpha": 74.84, "beta": 78.88, "gamma": 67.68}, "sites": [["C", "2i", 0.0287, 0.491, 0.167], ["C", "2i", 0.0416, 0.742, 0.5366], ["C", "2i", 0.1559, 0.7003, 0.3511], ["C", "2i", 0.2593, 1.0005, 0.0439], ["C", "2i", 0.2794, 0.7319, 0.2453], ["C", "2i", 0.2962, 0.8401, 0.4382], ["C", "2i", 0.3304, 0.7311, 0.7659], ["C", "2i", 0.3507, 0.5743, 0.1885], ["C", "2i", 0.3974, 0.1445, 0.6281], ["C", "2i", 0.4499, 0.765, 0.2616], ["H", "2i", 0.0207, 0.5492, 0.8933], ["H", "2i", 0.0356, 0.8298, 0.5875], ["H", "2i", 0.0703, 0.388, 0.8111], ["H", "2i", 0.0665, 0.3843, 0.238], ["H", "2i", 0.0953, 0.2312, 0.4843], ["H", "2i", 0.0966, 0.6052, 0.5792], ["H", "2i", 0.1605, 0.1112, -0.0051], ["H", "2i", 0.2568, 0.6386, 0.7904], ["H", "2i", 0.2637, 0.8405, 0.7019], ["H", "2i", 0.315, 0.89, 0.0027], ["H", "2i", 0.3223, 0.1131, 0.7075], ["H", "2i", 0.3086, 0.2635, 0.5787], ["H", "2i", 0.3441, 0.7745, 0.8364], ["H", "2i", 0.3651, 0.0387, 0.0635], ["H", "2i", 0.4433, 0.0377, 0.5849], ["H", "2i", 0.4704, 0.5872, 0.1305], ["O", "2i", 0.033, 0.0806, 0.85], ["O", "2i", 0.0519, 0.6219, 0.3566], ["O", "2i", 0.1021, 0.0725, 0.2345], ["O", "2i", 0.1772, 0.6812, 0.0087], ["O", "2i", 0.2916, 0.9057, 0.5137], ["O", "2i", 0.3409, 0.262, 0.3198], ["O", "2i", 0.3616, 0.3678, 0.0674], ["O", "2i", 0.4158, 0.2574, 0.8073], ["O", "2i", 0.4708, 0.4426, 0.3848], ["N", "2i", 0.1627, 0.7707, 0.4353], ["N", "2i", 0.4407, 0.8243, 0.3535], ["S", "2i", 0.1271, 0.9481, 0.168], ["S", "2i", 0.2296, 0.5286, 0.0969], ["S", "2i", 0.4497, 0.3735, 0.2964]], "relaxed_in": "r²SCAN+rVV10", "starting_structure": "a measured one from the Crystallography Open Database"}, "values": {"filled_shells": {"C 2p": {"electrons_per_atom": 2.8, "centre_eV": -4.81, "lower_mark_eV": -8.7, "upper_mark_eV": -1.9}, "H 1s": {"electrons_per_atom": 0.7, "centre_eV": -4.83, "lower_mark_eV": -9.2, "upper_mark_eV": -2.5}, "O 2p": {"electrons_per_atom": 4.7, "centre_eV": -2.83, "lower_mark_eV": -6.2, "upper_mark_eV": -0.7}, "N 2p": {"electrons_per_atom": 3.4, "centre_eV": -5.29, "lower_mark_eV": -11.1, "upper_mark_eV": -0.3}, "S 3p": {"electrons_per_atom": 1.6, "centre_eV": -6.22, "lower_mark_eV": -9.0, "upper_mark_eV": -4.1}}, "shares_within_0.3_eV_of_the_valence_band_top_percent": {"O 2p": 68, "N 2p": 18, "C 2p": 9, "H 1s": 3, "the rest": 2}, "shares_within_0.3_eV_of_the_conduction_band_bottom_percent": {"C 2p": 48, "O 2p": 35, "S 3p": 7, "H 1s": 1, "N 2p": 1, "the rest": 9}, "shares_of_the_highest_filled_state_percent": {"O 2p": 82, "C 2p": 8, "N 2p": 7, "H 1s": 1, "the rest": 2}, "shares_of_the_lowest_empty_state_percent": {"C 2p": 47, "O 2p": 34, "S 3p": 7, "H 1s": 1, "N 2p": 1, "the rest": 10}}, "ground_state": {"method": "r²SCAN+rVV10", "program": "our DFT code", "energy_above_hull_meV_per_atom": 245, "magnetic_order": "none"}, "notes_on_the_results": {"notes": ["What a shell has below the lowest energy that is counted, as in the 2s bands of N, O and F, is left out, so its count can be short. That limit may run through a band here, so the marks and centres of N 2p may depend on it."]}, "run_times": {"this_property": ["Our DFT code, r²SCAN+rVV10 single point with density of states (80 atoms, 48 k-points, 320-point k-mesh for the density of states): 7.9 min on 16 vCPUs (Intel Xeon)."]}}